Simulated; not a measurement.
{"property": "local vibrational modes of a defect", "host": "germanium", "formula": "Ge", "defect": "C on a site of Ge paired with an interstitial F", "symbol": "C_Ge–F_i", "charge": "-1", "space_group_of_the_host": "Fd-3m", "series": ["Local modes of C on a site of Ge paired with another defect, in germanium", "Local modes of C_Ge–F_i in germanium, by charge", "Local modes of C_Ge–F_i(-1) across hosts"], "method": "Every value is calculated by DFT, and not measured, in the plane-wave PAW program VASP 6.6.1, and is in the meta-GGA r²SCAN unless it's under another method's name. The cell has 64 sites, on the measured lattice (at 298 K, doi:10.1107/S0021889875010965), with a shifted 2×2×2 k-mesh, a cutoff of 500 eV and the PAW files C_GW_new, F_GW_new and Ge_d. Its charge has a uniform background, and its forces no correction for that. Each run began with a rough one in PBEsol, from neutral atoms, whose mismatch in charge can set off a BRMIX warning there. The form and spin that it starts from were the lowest at this charge in HSE06, in a search of many sites, shapes and spins in our DFT code, on an earlier build, in which this charge is stable for some Fermi levels. That leaves out states whose carrier spreads into the host's bands. Such a search misses a lower form in about 4% of cases. r²SCAN relaxed that start, and moved each light atom (C#2 and F#1) by ±0.02 Å along three axes. The other force constants began as the perfect supercell's in r²SCAN, with guessed springs for new bonds. Those that a local mode needs were then calculated, by further moves along it, until at least 95% of it lay along calculated moves. That analysis is by our own code. To compare methods, r²SCAN, the screened hybrid HSE06 and the GGAs PBEsol and RPBE were each set to relax the defect in a cell of 64 sites with one k-point, and to move it there along the highest of those modes, up to three (only the highest of a degenerate set), allowing for a small change in their shape. All keep that one lattice. Each method's own would change its values. There is no dispersion term, spin–orbit coupling, temperature or zero-point expansion of the lattice.", "lab_check": "For modes of heavier atoms, r²SCAN passed a check against 45 measured lines in semiconductors, with none in an oxide. It found no mode for one. Its harmonic values of the rest were 2.0% off on average and 9% at worst, and its changes between defects in one host were 8% off, with the right sign in 269 of the 270 that were over 3%. HSE06 was about 2% off, and PBEsol and RPBE 3 to 4% too low. Over both H and heavier atoms, 45 isotope shifts were 4.6% off. Most of the measured lines were read in abstracts, reviews and tables, and no mode in a gap of the host's bands was among them.", "known_error": "No larger cell was tried in this host. In silicon, a cell of this size with this k-mesh mostly gave wavenumbers up to 3% lower than one of 216 sites, and another structure for H beside Pt or Ag. Harder PAW files at 950 eV changed 115 defects' modes by 0.5% on average and 7% at most. Moving every atom changed three defects' by at most 0.2%. A mode near a band's edge can count as local in one cell and not in another, and one can be missed if it's weakly localised, above all in a gap, or if it lies mostly on a displaced neighbour. Under 1,000 cm⁻¹ HSE06's values, which come from its forces, are now and then rough. ", "definitions": "A local mode here lies outside the perfect crystal's phonon bands (over 1% above their top, or in a gap and 2.5% clear of them), and has at least 30% of its kinetic energy on the light atoms and their neighbours. The defect's other atoms may have modes of their own, which are given apart, and only where they were calculated and lie over 2% above the bands. The point group is that of the atoms within about 3 Å of the defect, to 0.05 Å. Modes that it makes degenerate are given as one, at their mean, since the cell's shape and its k-points can split them, and can lower the point group too. Wavenumbers are harmonic unless they're called anharmonic, and are for each element's commonest isotope. Whether a mode shows in infrared absorption or Raman scattering isn't calculated. A light atom's force constants and own wavenumbers are with every other atom held, along its three principal axes, and aren't lines of a spectrum. Its quartiles are those of the wavenumbers among which its kinetic energy along that axis is shared once all atoms move. Inside the host's bands these are rough, since they rest mostly on the perfect crystal's force constants, and are no sharp lines. A small v is a vacancy.", "notes": ["A light atom's bond is 3.3% off that of the search, whose cell had 216 sites, so this cell may be too small for it."], "structure_in_r²SCAN": {"shape": "One F lies between the sites, with 4 Ge at 2.15 to 2.58 Å and 1 C at 2.67 Å. One C lies on a 4-fold site of Ge, with 4 Ge at 2.09 to 2.14 Å and 1 F at 2.67 Å. Those two atoms are 2.67 Å apart.", "point_group": "C2v", "atoms_Å": {"F#1": "0.000 0.000 0.000", "C#2": "2.665 0.002 -0.001", "Ge#3": "3.855 1.215 1.214", "Ge#4": "3.854 -1.214 -1.215", "Ge#5": "1.345 -1.188 1.187", "Ge#6": "1.345 1.190 -1.190", "Ge#7": "-1.603 1.433 1.432", "Ge#8": "-1.603 -1.433 -1.433"}, "largest_force_left_eV/Å": 0.008}, "electrons_in_r²SCAN": {"net_spin_μB": 0, "least_gap_within_one_spin_at_the_k_point_eV": 0.78, "energies_of_other_net_spins_above_it_unrelaxed_with_64_sites_and_one_k_point_eV": {"2 μB": 0.76}}, "top_of_the_host's_phonon_bands_in_r²SCAN": "297 cm⁻¹, from the force constants of a perfect cell of 216 sites.", "local_modes": [{"r²SCAN_wavenumber_cm⁻¹": 555, "degeneracy": 1, "lies": "87% above the host's phonon bands", "shares_of_its_kinetic_energy": {"C#2": 0.94, "F#1": 0.03}, "moves_for_a_longest_of_1": {"F#1": "-0.13 0.00 0.00", "C#2": "1.00 0.00 0.00"}, "changes_of_bonds_with_those_moves": {"C#2–Ge#3": -0.61, "C#2–Ge#4": -0.61, "C#2–Ge#5": 0.65, "C#2–Ge#6": 0.65, "F#1–C#2": 1.13}, "direction_of_C#2's_move": "0° from a ⟨100⟩ direction", "isotopes_in_r²SCAN": [{"change": "¹³C in place of ¹²C at C#2", "wavenumber_cm⁻¹": 535, "shift_cm⁻¹": -20.4}], "by_method_with_64_sites_and_one_k_point_cm⁻¹": {"r²SCAN": 558, "HSE06": 578, "PBEsol": 547, "RPBE": 552}, "methods'_range_as_%_of_their_mean": 5.6}, {"r²SCAN_wavenumber_cm⁻¹": 525, "degeneracy": 1, "lies": "77% above the host's phonon bands", "shares_of_its_kinetic_energy": {"C#2": 0.94, "Ge#3": 0.03, "Ge#4": 0.03}, "moves_for_a_longest_of_1": {"C#2": "0.00 0.71 0.71", "Ge#3": "-0.02 -0.04 -0.04", "Ge#4": "0.03 -0.04 -0.04"}, "changes_of_bonds_with_those_moves": {"C#2–Ge#3": -0.88, "C#2–Ge#4": 0.89}, "direction_of_C#2's_move": "0° from a ⟨110⟩ direction", "isotopes_in_r²SCAN": [{"change": "¹³C in place of ¹²C at C#2", "wavenumber_cm⁻¹": 506, "shift_cm⁻¹": -19.3}], "by_method_with_64_sites_and_one_k_point_cm⁻¹": {"r²SCAN": 542, "HSE06": 562, "PBEsol": 538, "RPBE": 544}, "methods'_range_as_%_of_their_mean": 4.4}, {"r²SCAN_wavenumber_cm⁻¹": 493, "degeneracy": 1, "lies": "66% above the host's phonon bands", "shares_of_its_kinetic_energy": {"C#2": 0.94}, "moves_for_a_longest_of_1": {"C#2": "0.00 -0.71 0.71", "Ge#5": "0.02 0.04 -0.04", "Ge#6": "-0.02 0.04 -0.04"}, "changes_of_bonds_with_those_moves": {"C#2–Ge#5": -0.84, "C#2–Ge#6": 0.84}, "direction_of_C#2's_move": "0° from a ⟨110⟩ direction", "isotopes_in_r²SCAN": [{"change": "¹³C in place of ¹²C at C#2", "wavenumber_cm⁻¹": 475, "shift_cm⁻¹": -18.3}], "by_method_with_64_sites_and_one_k_point_cm⁻¹": {"r²SCAN": 475, "HSE06": 493, "PBEsol": 468, "RPBE": 472}, "methods'_range_as_%_of_their_mean": 5.2}], "light_atoms_in_r²SCAN": [{"atom": "C#2", "neighbours_Å": {"Ge#3": 2.089, "Ge#4": 2.089, "Ge#5": 2.137, "Ge#6": 2.138}, "principal_axes": [{"axis": "-1.00 0.00 0.00", "force_constant_eV/Å²": 12.8, "own_wavenumber_cm⁻¹": 539, "quartiles_cm⁻¹": [560, 560, 560]}, {"axis": "0.00 0.71 0.71", "force_constant_eV/Å²": 11.5, "own_wavenumber_cm⁻¹": 510, "quartiles_cm⁻¹": [530, 530, 530]}, {"axis": "0.00 -0.71 0.71", "force_constant_eV/Å²": 10.2, "own_wavenumber_cm⁻¹": 480, "quartiles_cm⁻¹": [490, 490, 490]}]}, {"atom": "F#1", "neighbours_Å": {"Ge#5": 2.151, "Ge#6": 2.154, "Ge#7": 2.583, "Ge#8": 2.584, "C#2": 2.665}, "principal_axes": [{"axis": "-1.00 0.06 -0.03", "force_constant_eV/Å²": 4.08, "own_wavenumber_cm⁻¹": 242, "quartiles_cm⁻¹": [210, 230, 240]}, {"axis": "0.06 0.71 -0.70", "force_constant_eV/Å²": 3.95, "own_wavenumber_cm⁻¹": 238, "quartiles_cm⁻¹": [220, 240, 250]}, {"axis": "0.01 0.70 0.71", "force_constant_eV/Å²": 3.6, "own_wavenumber_cm⁻¹": 227, "quartiles_cm⁻¹": [220, 230, 240]}]}], "bonds_by_method_with_64_sites_and_one_k_point_Å": {"mean from C#2 to Ge#3, Ge#4, Ge#5 and Ge#6": {"r²SCAN": 2.114, "HSE06": 2.104, "PBEsol": 2.101, "RPBE": 2.107}, "mean from F#1 to Ge#5 and Ge#6": {"r²SCAN": 2.145, "HSE06": 2.144, "PBEsol": 2.163, "RPBE": 2.192}}, "host_crystal": {"primitive_cell_Å": ["0.0000 2.8289 -2.8289", "-2.8285 -2.8288 0.0000", "0.0000 2.8289 2.8289"], "supercell_matrices": {"64 sites": [[2, 4, 2], [2, 0, 2], [2, 0, -2]]}}, "run_times": ["r²SCAN relaxation, force constants and local modes, in VASP, in the small cell, on a 2×2×2 k-mesh (65 atoms): 6,856 s on 32 vCPUs (AMD EPYC).", "r²SCAN relaxation and displacements, in VASP, in the small cell (65 atoms): 2,498 s on 16 vCPUs (Intel Xeon).", "HSE06 relaxation and displacements, in VASP, in the small cell (65 atoms): 4,099 s on 32 vCPUs (AMD EPYC).", "PBEsol relaxation and displacements, in VASP, in the small cell (65 atoms): 908 s on 16 vCPUs (Intel Xeon).", "RPBE relaxation and displacements, in VASP, in the small cell (65 atoms): 1,050 s on 16 vCPUs (AMD EPYC).", "r²SCAN single point at another spin, in VASP, in the small cell (65 atoms): 177 s on 32 vCPUs (Intel Xeon)."]}